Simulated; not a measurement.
{"formula": "Pm2UO6", "space_group": "Immm", "property": "Bader charges", "method": {"name": "r²SCAN, with Bader's analysis of the density", "program": "our DFT code", "known_error": "In our tests on ten compounds of lanthanides with 4f in the core, our DFT code's charge on the lanthanide was 0.03 to 0.08 e higher than VASP's, and no other element's differed by more."}, "notes": ["A Bader charge is not an oxidation state: in a salt it's usually smaller, and in an alloy it also counts how the atoms share the space.", "Our own script averages the atoms' charges, and gives any maximum of the density on a bond between two like atoms of a non-metal or metalloid to those atoms.", "The values leave out spin–orbit coupling.", "The remaining notes are on the crystal's structure and ground state.", "Pm is calculated as trivalent, with its 4f electrons held in the core, so their moment and levels are left out. Its PAW file is pslibrary's, regenerated with an added f projector that was set by agreement with VASP.", "Where empty 5f levels set the gap, that in r²SCAN can be far narrower than a hybrid functional's, and we haven't tested it against measurement.", "With spin–orbit coupling a gap in r²SCAN is usually too narrow, so it needn't be nearer the real one than the gap without.", "The ground state's values with spin–orbit coupling are our DFT code's without it, plus the changes that VASP finds in r²SCAN, since our DFT code can't add it with our PAW files that hold 4f electrons in the core."], "caution": "The crystal's structure or ground state is in some doubt; see the notes after the results.", "structure": {"cell": {"a": 3.892, "b": 5.464, "c": 11.303}, "sites": [["Pm", "4i", 0, 0, 0.3348], ["U", "2a", 0, 0, 0], ["O", "4h", 0, 0.2745, 0.5], ["O", "8l", 0, 0.2364, 0.1523]], "relaxed_in": "r²SCAN", "starting_structure": "a calculated one from the Alexandria database"}, "values": {"mean_charges_e": {"Pm": 2.24, "U": 2.98, "O": -1.24}, "mean_basin_volumes_Å3": {"Pm": 15.1, "U": 13.9, "O": 12.7}}, "ground_state": {"method": "r²SCAN", "program": "our DFT code", "energy_above_hull_meV_per_atom": 0, "magnetic_order_without_4f_moments": "none"}, "notes_on_the_results": {"notes": ["The remaining notes are on the crystal's structure and ground state.", "The ground state's band edges weren't searched for again with spin–orbit coupling, so its gap with that may be too wide."]}, "run_times": {"this_property": ["Our DFT code, r²SCAN single point with Bader charges (9 atoms, 320 k-points): 23 s on 4 vCPUs (Intel Xeon)."]}}